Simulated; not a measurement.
{"formula": "Sc4Ni2RuIn", "space_group": "R-3m", "property": "magnetic ground state among collinear orders", "method": {"name": "r²SCAN", "program": "dft", "known_error": "On metals of V to Ni other than oxides and halides in our tests, it told rightly whether a magnet has a net moment or is an antiferromagnet in 82 of 96, made strong magnets' net moments 14% too large on average, and gave moments to 13 of 22 that have no magnetic order. Its competing phases and elements may have used any of our builds. Put on one zero, their energies agreed within 0.13 meV per atom in nine of ten, but about one magnetic run in fifty ended in another state."}, "notes": ["The moments are spins alone, and a site's is that within a sphere whose radius is about 0.4 of its atom's shortest bond.", "Moments that are too large can reverse the polarisation's sign, as they do in iron.", "In our tests r²SCAN made most magnetic metals' net moments too large, a few by over half. A weak moment can be several times too large, and even a large one may not be real."], "caution": "Some of these results are doubtful; see the notes after them.", "structure": {"cell": {"a": 4.615, "c": 22.898}, "sites": [["Sc", "6c", 0, 0, 0.1154], ["Sc", "6c", 0, 0, 0.3688], ["Ni", "6c", 0, 0, 0.251], ["Ru", "3a", 0, 0, 0], ["In", "3b", 0, 0, 0.5]], "relaxed_in": "r²SCAN", "starting_structure": "a calculated one from the Alexandria database"}, "values": {"magnetic_order": "ferromagnetic", "kind_of_order_is_decided_in_this_method": false, "net_moment_μB_per_formula_unit": 0.8, "magnetisation_T": 0.066, "site_moments_μB": {"Ni": 0.45, "Ru": 0.17, "In": 0.06}, "spin_polarisation_at_fermi_level_percent": -3, "list_of_orders": [{"order": "parallel spins", "energy_meV_per_magnetic_atom": 0}, {"order": "spins opposed in 2/3 of the Ni–Ni pairs at 4.61 Å and 2/3 at 4.69 Å (0.3 μB on Ni and 0.1 μB on Ru)", "energy_meV_per_magnetic_atom": 3.6}, {"order": "spins opposed in none of the Ni–Ni pairs at 4.61 Å and all at 4.69 Å (0.1 μB on Ru)", "energy_meV_per_magnetic_atom": 4.3}]}, "ground_state": {"method": "r²SCAN", "program": "dft", "energy_above_hull_meV_per_atom": 72}, "notes_on_the_results": {"notes": ["By their coarse meshes of k-points, the list's energies can be several meV off.", "The polarisation is averaged over about 0.1 eV, and is negative since it favours the minority spin.", "The magnetic order is undecided, since the lowest states are too close to rank with confidence. One of them has opposed spins and no net moment, and the values are for another. DFT often gives a metal weak moments that the real one lacks, so this one's may not be real.", "This is the lowest state found from ten collinear starts. The list's distances and energies, per Ni, are from rougher runs with fewer k-points, on the structure relaxed from parallel spins. With the full k-points, and relaxed only where that promised a gain, the best other state (spins opposed in none of the Ni–Ni pairs at 4.61 Å, all at 4.69 Å and all of Ni–Ru at 5.75 Å) lies 2.8 meV per Ni higher. The list leaves out the state without moments, which lies at +8.4."]}}